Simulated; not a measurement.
{"material": "amorphous Zr₀.₇Ta₀.₃O₂.₁₅ on Si₃Ge", "family": "amorphous insulators on silicon, germanium and other cubic channels", "design": {"channel": "Si3Ge", "host": "Zr", "guest": "Ta", "share": 0.3, "nitrogen": 0}, "what": "one periodic stack of amorphous Zr₀.₇Ta₀.₃O₂.₁₅ and Si₃Ge(001), with two interfaces", "formula": "Ta10Zr24Ge24O89Si64", "method": "A stack is periodic, with two abrupt interfaces on Si₃Ge(001), and has no native oxide, interlayer, hydrogen or fixed charge. The insulator has just enough extra anions to take the electrons of the faces' cut bonds. The channel is an unstrained, ordered cell of eight atoms, and not a random alloy. The insulator was melted and quenched between the faces by the learned potential PET-MAD, with every mass set to 25 u, under restraints that keep the channel whole, its back bonds free of anions, the anions apart and the film unpolarised. Then r²SCAN relaxed it for up to about eight steps at one k-point, with the channel's inner planes held, and lined up the two sides by the potentials at their atoms. The insulator's edges are medians over 6 cells of the glass alone, which PET-MAD quenched and r²SCAN relaxed. They are from PBE0 with 1/ε∞ of exact exchange, in one snapshot of PET-MAD's zero-point and 300 K vibrations. The channel's edges are HSE06's at r²SCAN's lattice, with the valence edge raised as spin–orbit coupling raises r²SCAN's. The code is our DFT code, but for the channel's lattice and spin–orbit shift and the glass's ε∞, which are VASP's.", "check_against_measurements": {"summary": "This method failed its check, against internal photoemission from one group on 12 channels and photoemission from seven groups on silicon. Between channels, a change in the insulator's conduction edge over the channel's valence edge was 0.68 eV off (root mean square), where 0.5 was allowed and predicting no change gives 0.70. A change of insulator was 0.69 eV off for electrons, against 0.64, and 0.87 for holes, against 0.92. Without silica, both were about twice as far off as predicting no change. Against internal photoemission, the conduction edges of insulators other than silica lay 0.5 eV too low on silicon, on average, and 0.5 eV too high on germanium. Barriers for holes were 0.7 eV too high on average, and Al₂O₃'s and HfO₂'s on silicon 0.9 to 2.3 eV too high. Nine of the alloy channels weren't compared, SiGe among them. The channel's gap, which the barrier for electrons subtracts, is unchecked, as are the density, the permittivity and the bonds.", "properties": {}}, "caveats": ["The potential feels no long-range field, and it sets where the ions near the interface end up, and so the interface's dipole. Melting eight pairs again in r²SCAN moved their mean barriers by up to 0.7 eV, and the standard errors leave that out.", "A stack has a gap if r²SCAN gives it over 0.3 eV at its one k-point. The others are averaged in, and the mean is unsound if they are the majority.", "By our own rule, a cell is partly crystallised if its cations' strongest Bragg peak is over half a perfect crystal's. Glassy ones have 0.15 to 0.4 of it, and some lie between.", "The hybrid's gaps of these glasses can miss those of real films by about 2 eV either way. Silica's is 9.9 eV against a measured 8.9 (Afanas'ev and Stesmans, 2000)."], "against_photoemission": "This very pair wasn't compared. In the check's ZrO₂ on Si, the insulator's conduction edge over the channel's valence edge is 0.57 eV below the median of 3 series of measurements (whose values span 1.0 eV), and the barrier for holes is 0.30 eV above the median of 3 series of measurements (whose values span 0.6 eV). This design may miss by another amount.", "this_stack": {"electron_barrier_ev": null, "hole_barrier_ev": null, "r2scan_gap_at_one_k_point_ev": 1.097}, "mean_of_all_stacks": {"electron_barrier_ev": null, "hole_barrier_ev": null, "percent_with_a_gap": 90.0}, "partly_crystallised": false, "strongest_bragg_peak_of_the_cations": 0.228, "mean_atom_of_the_channel_faces": {"bonds_to_insulator_anions": 2.062, "bonds_to_insulator_cations": 0.0, "bonds_along_the_face": 0.0, "share_with_under_four_bonds": 0.0}, "largest_force_left_ev_angstrom": 0.083, "quench_ps": 13.8, "structure_from_learned_potential": {"lattice_angstrom": [[10.99, 0.0, 0.0], [0.0, 10.99, 0.0], [0.0, 0.0, 30.278]], "sites_fractional": [["Si", 0.0138, 0.0148, 0.454], ["Si", 0.2306, 0.2059, 0.4598], ["Si", 0.9598, 0.4741, 0.4581], ["Si", 0.2768, 0.7698, 0.4552], ["Si", 0.4878, 0.967, 0.4546], ["Si", 0.7832, 0.2463, 0.4576], ["Si", 0.5272, 0.5018, 0.4491], ["Si", 0.7237, 0.7259, 0.4533], ["Ge", 0.1218, 0.366, 0.4173], ["Si", 0.3762, 0.1148, 0.4117], ["Ge", 0.1247, 0.8684, 0.4112], ["Si", 0.378, 0.6199, 0.4104], ["Ge", 0.6334, 0.352, 0.4098], ["Si", 0.8877, 0.1262, 0.4059], ["Ge", 0.6222, 0.8662, 0.4059], ["Si", 0.8711, 0.6199, 0.4101], ["Si", 0.0051, 0.2546, 0.3627], ["Ge", 0.2491, 0.9969, 0.3635], ["Si", 0.9972, 0.7461, 0.3649], ["Ge", 0.2456, 0.495, 0.3664], ["Si", 0.4949, 0.2427, 0.3644], ["Ge", 0.7523, 0.0006, 0.3632], ["Si", 0.4951, 0.743, 0.3617], ["Ge", 0.7472, 0.4957, 0.3629], ["Si", 0.1236, 0.1264, 0.3176], ["Si", 0.3764, 0.3736, 0.3176], ["Si", 0.1236, 0.6264, 0.3176], ["Si", 0.3764, 0.8736, 0.3176], ["Si", 0.6236, 0.1264, 0.3176], ["Si", 0.8764, 0.3736, 0.3176], ["Si", 0.6236, 0.6264, 0.3176], ["Si", 0.8764, 0.8736, 0.3176], ["Si", 0.9986, 0.0014, 0.2732], ["Si", 0.2514, 0.2486, 0.2732], ["Si", 0.9986, 0.5014, 0.2732], ["Si", 0.2514, 0.7486, 0.2732], ["Si", 0.4986, 0.0014, 0.2732], ["Si", 0.7514, 0.2486, 0.2732], ["Si", 0.4986, 0.5014, 0.2732], ["Si", 0.7514, 0.7486, 0.2732], ["Ge", 0.1236, 0.3736, 0.2279], ["Si", 0.3764, 0.1264, 0.2279], ["Ge", 0.1236, 0.8736, 0.2279], ["Si", 0.3764, 0.6264, 0.2279], ["Ge", 0.6236, 0.3736, 0.2279], ["Si", 0.8764, 0.1264, 0.2279], ["Ge", 0.6236, 0.8736, 0.2279], ["Si", 0.8764, 0.6264, 0.2279], ["Si", 0.9986, 0.2486, 0.1815], ["Ge", 0.2514, 0.0014, 0.1815], ["Si", 0.9986, 0.7486, 0.1815], ["Ge", 0.2514, 0.5014, 0.1815], ["Si", 0.4986, 0.2486, 0.1815], ["Ge", 0.7514, 0.0014, 0.1815], ["Si", 0.4986, 0.7486, 0.1815], ["Ge", 0.7514, 0.5014, 0.1815], ["Si", 0.1236, 0.1264, 0.1361], ["Si", 0.3764, 0.3736, 0.1361], ["Si", 0.1236, 0.6264, 0.1361], ["Si", 0.3764, 0.8736, 0.1361], ["Si", 0.6236, 0.1264, 0.1361], ["Si", 0.8764, 0.3736, 0.1361], ["Si", 0.6236, 0.6264, 0.1361], ["Si", 0.8764, 0.8736, 0.1361], ["Si", 0.9952, 0.0082, 0.0912], ["Si", 0.2502, 0.2469, 0.0926], ["Si", 0.9953, 0.5117, 0.0914], ["Si", 0.2532, 0.744, 0.0922], ["Si", 0.4976, 0.0043, 0.092], ["Si", 0.7531, 0.2512, 0.0898], ["Si", 0.5053, 0.5, 0.091], ["Si", 0.7561, 0.7464, 0.09], ["Ge", 0.1213, 0.3777, 0.0515], ["Si", 0.3862, 0.1401, 0.0466], ["Ge", 0.126, 0.8776, 0.0524], ["Si", 0.3873, 0.6289, 0.0463], ["Ge", 0.6273, 0.3759, 0.0428], ["Si", 0.8868, 0.1413, 0.0419], ["Ge", 0.6271, 0.8754, 0.0484], ["Si", 0.8933, 0.6455, 0.0405], ["Si", 0.9952, 0.2912, 0.9966], ["Ge", 0.2689, 0.9884, 0.0083], ["Si", 0.0199, 0.7899, 0.9939], ["Ge", 0.2854, 0.4658, 0.0088], ["Si", 0.5035, 0.2593, 0.9932], ["Ge", 0.7303, 0.029, 0.0033], ["Si", 0.4804, 0.7812, 0.0025], ["Ge", 0.7794, 0.4933, 0.9991], ["O", 0.1226, 0.4729, 0.881], ["O", 0.4277, 0.6026, 0.6676], ["Ta", 0.8761, 0.8366, 0.7905], ["Ta", 0.1677, 0.6266, 0.9148], ["O", 0.7449, 0.021, 0.9443], ["O", 0.8554, 0.241, 0.6077], ["O", 0.0775, 0.9485, 0.8755], ["O", 0.4062, 0.979, 0.7047], ["O", 0.625, 0.6122, 0.4669], ["Zr", 0.9007, 0.9689, 0.9026], ["O", 0.4946, 0.9676, 0.7807], ["O", 0.0523, 0.6657, 0.6708], ["O", 0.5754, 0.4192, 0.7348], ["O", 0.6086, 0.4065, 0.8323], ["O", 0.3724, 0.3439, 0.9843], ["Zr", 0.307, 0.2656, 0.6517], ["O", 0.9072, 0.1551, 0.8929], ["O", 0.2173, 0.728, 0.5016], ["O", 0.3176, 0.299, 0.7811], ["O", 0.9205, 0.9619, 0.4909], ["Zr", 0.1715, 0.3616, 0.7481], ["O", 0.4922, 0.185, 0.8104], ["Zr", 0.6349, 0.0351, 0.82], ["O", 0.2206, 0.1821, 0.7117], ["O", 0.3744, 0.8742, 0.9883], ["O", 0.6094, 0.1273, 0.7355], ["O", 0.558, 0.2702, 0.9432], ["O", 0.7286, 0.7758, 0.5048], ["O", 0.5762, 0.9576, 0.8718], ["O", 0.9826, 0.5534, 0.5024], ["O", 0.2257, 0.81, 0.6251], ["O", 0.8145, 0.2399, 0.8007], ["O", 0.9504, 0.887, 0.9641], ["Zr", 0.7657, 0.4048, 0.6199], ["O", 0.5628, 0.6517, 0.7721], ["O", 0.7455, 0.9414, 0.5797], ["O", 0.5731, 0.9906, 0.4971], ["Zr", 0.7491, 0.9779, 0.5162], ["Zr", 0.6104, 0.614, 0.5407], ["O", 0.8273, 0.9465, 0.8405], ["Zr", 0.5735, 0.0925, 0.9214], ["O", 0.8642, 0.3655, 0.4724], ["Zr", 0.1035, 0.4932, 0.6479], ["O", 0.1221, 0.1069, 0.4732], ["O", 0.4368, 0.2341, 0.6981], ["O", 0.8194, 0.6905, 0.8227], ["Ta", 0.6649, 0.6892, 0.9158], ["O", 0.7218, 0.5443, 0.6701], ["Ta", 0.9896, 0.1622, 0.6299], ["O", 0.7541, 0.1602, 0.4994], ["O", 0.7896, 0.2983, 0.7028], ["O", 0.066, 0.4594, 0.7915], ["Ta", 0.6133, 0.2778, 0.7028], ["O", 0.3029, 0.9228, 0.858], ["O", 0.7044, 0.484, 0.5659], ["Ta", 0.0946, 0.0664, 0.7316], ["Ta", 0.3135, 0.9474, 0.653], ["Ta", 0.6965, 0.8458, 0.6291], ["O", 0.8874, 0.3818, 0.9785], ["Zr", 0.3742, 0.6842, 0.6136], ["O", 0.1518, 0.9501, 0.6879], ["Zr", 0.0347, 0.8237, 0.6291], ["O", 0.307, 0.248, 0.5028], ["O", 0.0929, 0.2703, 0.9576], ["O", 0.3824, 0.8685, 0.469], ["O", 0.0338, 0.751, 0.8076], ["O", 0.0177, 0.0077, 0.6077], ["Ta", 0.2374, 0.0314, 0.9], ["Zr", 0.891, 0.3445, 0.7535], ["Zr", 0.2106, 0.3361, 0.912], ["O", 0.3768, 0.3481, 0.8805], ["O", 0.2287, 0.0313, 0.7752], ["Zr", 0.393, 0.1213, 0.7559], ["O", 0.2078, 0.4709, 0.523], ["O", 0.2855, 0.7617, 0.7899], ["O", 0.207, 0.5811, 0.6024], ["O", 0.1907, 0.1825, 0.8775], ["O", 0.2303, 0.4989, 0.9537], ["Zr", 0.5709, 0.5947, 0.7058], ["O", 0.5032, 0.4523, 0.4993], ["O", 0.8722, 0.7502, 0.7362], ["O", 0.7253, 0.9195, 0.7687], ["O", 0.6629, 0.9866, 0.6623], ["O", 0.5873, 0.652, 0.8613], ["O", 0.1137, 0.2835, 0.6301], ["O", 0.4347, 0.5949, 0.56], ["O", 0.9679, 0.117, 0.6884], ["O", 0.3686, 0.3497, 0.6], ["O", 0.3823, 0.5135, 0.8102], ["Zr", 0.168, 0.8855, 0.8142], ["O", 0.0071, 0.96, 0.7724], ["Zr", 0.9866, 0.5763, 0.8345], ["O", 0.0058, 0.4494, 0.709], ["O", 0.6145, 0.3165, 0.6427], ["Zr", 0.8859, 0.6088, 0.6955], ["O", 0.3007, 0.0934, 0.6246], ["O", 0.5828, 0.1067, 0.9953], ["O", 0.1825, 0.0099, 0.9593], ["O", 0.7817, 0.7989, 0.9101], ["O", 0.0226, 0.6765, 0.8896], ["Ta", 0.4445, 0.3526, 0.8258], ["Zr", 0.3573, 0.3969, 0.5373], ["O", 0.1275, 0.7143, 0.9679], ["Zr", 0.594, 0.934, 0.7215], ["O", 0.3904, 0.0803, 0.9224], ["Zr", 0.4091, 0.6827, 0.8238], ["O", 0.0434, 0.2301, 0.7593], ["O", 0.622, 0.7703, 0.6895], ["O", 0.6157, 0.7223, 0.5941], ["O", 0.8488, 0.7838, 0.6469], ["O", 0.8112, 0.5168, 0.7571], ["O", 0.2396, 0.4196, 0.6884], ["O", 0.6614, 0.1739, 0.8696], ["O", 0.844, 0.4645, 0.8499], ["O", 0.018, 0.7424, 0.5748], ["Zr", 0.1161, 0.6226, 0.5384], ["O", 0.4439, 0.857, 0.6281], ["Zr", 0.6934, 0.5567, 0.8082], ["Zr", 0.8072, 0.277, 0.8632], ["O", 0.9277, 0.4899, 0.6292], ["O", 0.7291, 0.5543, 0.9457], ["O", 0.5447, 0.7385, 0.956], ["O", 0.2997, 0.6774, 0.8817]]}, "structure_after_r2scan": {"lattice_angstrom": [[10.99, 0.0, 0.0], [0.0, 10.99, 0.0], [0.0, 0.0, 30.278]], "sites_fractional": [["Si", 0.0104, 0.0204, 0.4531], ["Si", 0.227, 0.2104, 0.458], ["Si", 0.958, 0.4781, 0.4552], ["Si", 0.2749, 0.7723, 0.4539], ["Si", 0.4836, 0.9703, 0.4525], ["Si", 0.781, 0.2514, 0.4555], ["Si", 0.5226, 0.5084, 0.4475], ["Si", 0.7211, 0.73, 0.452], ["Ge", 0.1205, 0.37, 0.4167], ["Si", 0.3727, 0.1182, 0.4112], ["Ge", 0.1209, 0.8706, 0.4116], ["Si", 0.3757, 0.6243, 0.4092], ["Ge", 0.6281, 0.355, 0.4103], ["Si", 0.8858, 0.1299, 0.405], ["Ge", 0.6205, 0.8701, 0.4051], ["Si", 0.869, 0.6236, 0.409], ["Si", 0.0054, 0.2557, 0.362], ["Ge", 0.248, 0.997, 0.3632], ["Si", 0.9973, 0.7471, 0.3641], ["Ge", 0.2458, 0.4963, 0.3654], ["Si", 0.4941, 0.2428, 0.3638], ["Ge", 0.753, 0.0023, 0.3625], ["Si", 0.496, 0.7445, 0.3609], ["Ge", 0.7458, 0.496, 0.3627], ["Si", 0.1236, 0.1264, 0.3176], ["Si", 0.3764, 0.3736, 0.3176], ["Si", 0.1236, 0.6264, 0.3176], ["Si", 0.3764, 0.8736, 0.3176], ["Si", 0.6236, 0.1264, 0.3176], ["Si", 0.8764, 0.3736, 0.3176], ["Si", 0.6236, 0.6264, 0.3176], ["Si", 0.8764, 0.8736, 0.3176], ["Si", 0.9986, 0.0014, 0.2732], ["Si", 0.2514, 0.2486, 0.2732], ["Si", 0.9986, 0.5014, 0.2732], ["Si", 0.2514, 0.7486, 0.2732], ["Si", 0.4986, 0.0014, 0.2732], ["Si", 0.7514, 0.2486, 0.2732], ["Si", 0.4986, 0.5014, 0.2732], ["Si", 0.7514, 0.7486, 0.2732], ["Ge", 0.1236, 0.3736, 0.2279], ["Si", 0.3764, 0.1264, 0.2279], ["Ge", 0.1236, 0.8736, 0.2279], ["Si", 0.3764, 0.6264, 0.2279], ["Ge", 0.6236, 0.3736, 0.2279], ["Si", 0.8764, 0.1264, 0.2279], ["Ge", 0.6236, 0.8736, 0.2279], ["Si", 0.8764, 0.6264, 0.2279], ["Si", 0.9986, 0.2486, 0.1815], ["Ge", 0.2514, 0.0014, 0.1815], ["Si", 0.9986, 0.7486, 0.1815], ["Ge", 0.2514, 0.5014, 0.1815], ["Si", 0.4986, 0.2486, 0.1815], ["Ge", 0.7514, 0.0014, 0.1815], ["Si", 0.4986, 0.7486, 0.1815], ["Ge", 0.7514, 0.5014, 0.1815], ["Si", 0.1236, 0.1264, 0.1361], ["Si", 0.3764, 0.3736, 0.1361], ["Si", 0.1236, 0.6264, 0.1361], ["Si", 0.3764, 0.8736, 0.1361], ["Si", 0.6236, 0.1264, 0.1361], ["Si", 0.8764, 0.3736, 0.1361], ["Si", 0.6236, 0.6264, 0.1361], ["Si", 0.8764, 0.8736, 0.1361], ["Si", 0.9941, 0.008, 0.0915], ["Si", 0.2491, 0.2469, 0.0926], ["Si", 0.9952, 0.5112, 0.0913], ["Si", 0.2512, 0.745, 0.0927], ["Si", 0.4971, 0.0043, 0.0918], ["Si", 0.7512, 0.252, 0.0894], ["Si", 0.5046, 0.5002, 0.0912], ["Si", 0.7547, 0.7459, 0.0902], ["Ge", 0.1177, 0.3751, 0.0512], ["Si", 0.3812, 0.1378, 0.0457], ["Ge", 0.1227, 0.8763, 0.0522], ["Si", 0.3832, 0.6271, 0.0468], ["Ge", 0.6219, 0.3745, 0.0419], ["Si", 0.8823, 0.1379, 0.0414], ["Ge", 0.6244, 0.8728, 0.0483], ["Si", 0.8884, 0.6422, 0.0397], ["Si", 0.9901, 0.2873, 0.9971], ["Ge", 0.2651, 0.9853, 0.008], ["Si", 0.0127, 0.7848, 0.9955], ["Ge", 0.2802, 0.4653, 0.0092], ["Si", 0.4943, 0.2571, 0.9937], ["Ge", 0.7239, 0.0266, 0.0036], ["Si", 0.4757, 0.7793, 0.0036], ["Ge", 0.7757, 0.4892, 0.9985], ["O", 0.1187, 0.4714, 0.8819], ["O", 0.417, 0.6059, 0.667], ["Ta", 0.8678, 0.8367, 0.7905], ["Ta", 0.1595, 0.6259, 0.9154], ["O", 0.7372, 0.0149, 0.9444], ["O", 0.8454, 0.2464, 0.6078], ["O", 0.0708, 0.9469, 0.8749], ["O", 0.3948, 0.9802, 0.7052], ["O", 0.6228, 0.616, 0.4652], ["Zr", 0.8924, 0.9597, 0.9042], ["O", 0.485, 0.9692, 0.7812], ["O", 0.0374, 0.6686, 0.6699], ["O", 0.5576, 0.423, 0.7343], ["O", 0.6005, 0.4086, 0.8303], ["O", 0.3621, 0.3429, 0.9816], ["Zr", 0.2994, 0.2698, 0.6513], ["O", 0.8971, 0.146, 0.8949], ["O", 0.2156, 0.7267, 0.5003], ["O", 0.308, 0.306, 0.7802], ["O", 0.9151, 0.9681, 0.4897], ["Zr", 0.1604, 0.364, 0.7466], ["O", 0.4822, 0.1887, 0.8094], ["Zr", 0.6261, 0.037, 0.8199], ["O", 0.208, 0.1887, 0.7121], ["O", 0.3737, 0.8745, 0.9873], ["O", 0.5941, 0.1265, 0.7357], ["O", 0.5494, 0.2671, 0.9432], ["O", 0.7229, 0.782, 0.5032], ["O", 0.5681, 0.9571, 0.8712], ["O", 0.9804, 0.5612, 0.4988], ["O", 0.2125, 0.8151, 0.6255], ["O", 0.8092, 0.2214, 0.8043], ["O", 0.9444, 0.8822, 0.9648], ["Zr", 0.7542, 0.4117, 0.6173], ["O", 0.5521, 0.6593, 0.7714], ["O", 0.7317, 0.9484, 0.579], ["O", 0.5681, 0.9979, 0.4951], ["Zr", 0.7427, 0.9843, 0.515], ["Zr", 0.597, 0.6222, 0.5389], ["O", 0.8212, 0.9401, 0.8413], ["Zr", 0.5653, 0.0899, 0.9225], ["O", 0.8634, 0.3698, 0.4703], ["Zr", 0.0906, 0.4975, 0.6483], ["O", 0.1187, 0.1124, 0.4724], ["O", 0.4274, 0.2375, 0.6979], ["O", 0.8138, 0.6854, 0.8226], ["Ta", 0.6579, 0.6833, 0.9168], ["O", 0.709, 0.5452, 0.6678], ["Ta", 0.9794, 0.166, 0.6293], ["O", 0.7501, 0.1661, 0.4976], ["O", 0.7776, 0.2994, 0.7158], ["O", 0.0546, 0.4629, 0.7903], ["Ta", 0.6089, 0.2801, 0.705], ["O", 0.2967, 0.9279, 0.8559], ["O", 0.6878, 0.4892, 0.564], ["Ta", 0.0806, 0.0735, 0.7321], ["Ta", 0.3008, 0.9514, 0.6536], ["Ta", 0.6829, 0.8525, 0.628], ["O", 0.8837, 0.378, 0.9776], ["Zr", 0.3602, 0.6878, 0.6136], ["O", 0.1404, 0.9581, 0.6882], ["Zr", 0.0207, 0.8265, 0.6279], ["O", 0.3042, 0.2556, 0.5006], ["O", 0.0874, 0.2659, 0.9577], ["O", 0.3793, 0.8714, 0.4681], ["O", 0.0266, 0.7507, 0.8078], ["O", 0.0069, 0.0119, 0.6067], ["Ta", 0.2288, 0.032, 0.8995], ["Zr", 0.8818, 0.3563, 0.7658], ["Zr", 0.2104, 0.3349, 0.9148], ["O", 0.3716, 0.3487, 0.8799], ["O", 0.2171, 0.0363, 0.7748], ["Zr", 0.3835, 0.1254, 0.7552], ["O", 0.1951, 0.4688, 0.5256], ["O", 0.2774, 0.7644, 0.7888], ["O", 0.1964, 0.5845, 0.6032], ["O", 0.1827, 0.1842, 0.8782], ["O", 0.2234, 0.5005, 0.9542], ["Zr", 0.5598, 0.5973, 0.7051], ["O", 0.4909, 0.4647, 0.4979], ["O", 0.862, 0.7514, 0.7359], ["O", 0.7164, 0.9197, 0.7692], ["O", 0.6493, 0.9902, 0.6631], ["O", 0.58, 0.6536, 0.8614], ["O", 0.1046, 0.2854, 0.6295], ["O", 0.4216, 0.6015, 0.5595], ["O", 0.9571, 0.1219, 0.688], ["O", 0.364, 0.3518, 0.5998], ["O", 0.3767, 0.5208, 0.8118], ["Zr", 0.1611, 0.8881, 0.8135], ["O", 0.9966, 0.9593, 0.7714], ["Zr", 0.9807, 0.5796, 0.8348], ["O", 0.9919, 0.4545, 0.7095], ["O", 0.6175, 0.3126, 0.6448], ["Zr", 0.8724, 0.6071, 0.6959], ["O", 0.2923, 0.0966, 0.6248], ["O", 0.5761, 0.1022, 0.9946], ["O", 0.178, 0.0037, 0.9585], ["O", 0.7742, 0.7931, 0.9109], ["O", 0.01, 0.6713, 0.8911], ["Ta", 0.4349, 0.3567, 0.8249], ["Zr", 0.3496, 0.4014, 0.5371], ["O", 0.1207, 0.7131, 0.9683], ["Zr", 0.5828, 0.9341, 0.7222], ["O", 0.3822, 0.0813, 0.9214], ["Zr", 0.4002, 0.6912, 0.825], ["O", 0.0298, 0.235, 0.7601], ["O", 0.6107, 0.7719, 0.6886], ["O", 0.6055, 0.728, 0.5924], ["O", 0.8352, 0.791, 0.645], ["O", 0.789, 0.5245, 0.7541], ["O", 0.2281, 0.4227, 0.6874], ["O", 0.65, 0.1739, 0.8703], ["O", 0.8446, 0.4463, 0.8367], ["O", 0.0092, 0.7447, 0.5737], ["Zr", 0.1096, 0.6257, 0.5371], ["O", 0.4311, 0.86, 0.6279], ["Zr", 0.6781, 0.5625, 0.8068], ["Zr", 0.8, 0.2685, 0.8655], ["O", 0.9164, 0.492, 0.6274], ["O", 0.726, 0.5453, 0.9436], ["O", 0.54, 0.7313, 0.9576], ["O", 0.2871, 0.6833, 0.8812]]}, "definitions": "The barrier for holes is the channel's valence edge less the insulator's, and that for electrons is the insulator's conduction edge less the channel's. By our own rule, the glass's valence edge passes over one filled level for every 20 anions, which in oxides usually puts it 0.2 to 0.7 eV under the highest, and with nitrogen can put it further. Its conduction edge passes over up to as many empty levels that are spread over fewer than ten atoms.", "notes_on_the_results": {"why_null": "On silicon, melts by this potential put the conduction edges of Al₂O₃, AlN and ZrO₂ 0.9 to 1.7 eV below those from internal photoemission. Si₃Ge wasn't compared, but its faces are mostly silicon, so its barriers are left null too where the cations are mostly Al or mostly Zr."}, "run_times": ["r²SCAN and HSE06 on the channel's crystal in our DFT code (8 atoms): 120 s on 16 vCPUs (Intel Xeon).", "melt, quench and vibrations of the glass with PET-MAD, 6 runs (104 atoms): 2,234 to 3,612 s each on 4 vCPUs (AMD EPYC).", "r²SCAN relaxation of the glass in our DFT code, 6 runs (104 atoms): 154 to 640 s each on 16 vCPUs (AMD EPYC, Intel Xeon).", "levels of the glass in our DFT code, once with HSE06 and twice with dielectric-dependent PBE0, 6 runs (104 atoms): 223 to 588 s each on 16 vCPUs (AMD EPYC, Intel Xeon).", "melt and quench of the insulator on the channel with PET-MAD, 10 runs (211 atoms): 660 to 1,141 s each on 16 vCPUs (AMD EPYC, Intel Xeon).", "r²SCAN relaxation of the stack in our DFT code, 10 runs (211 atoms): 143 to 467 s each on 16 vCPUs (Intel Xeon)."]}